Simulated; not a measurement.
{"formula": "LiPaMoO4", "space_group": "C2/m", "property": "band gap", "method": {"name": "HSE06, without phonons or spin–orbit coupling", "program": "our DFT code", "known_error": "In our one test on a magnet of a 4d or 5d metal HSE06's gap was about 2 eV wider than the measured one, and in 44 magnetic insulators of 3d metals it missed by 0.7 eV on average."}, "notes": ["Whether the gap is direct is judged in the zone of the magnetic cell, which is twice as large as the crystal's primitive cell and folds its bands.", "Spin–orbit coupling, which is left out, splits the 5f bands of protactinium, and may change this gap markedly.", "An atomic sphere holds only a third to three quarters of a 4d or 5d ion's spin.", "The remaining notes are on the crystal's structure and ground state.", "Few compounds of Pa have been made, so a missing competing phase is likelier than usual.", "In r²SCAN+U, our DFT code puts Mo₂O₃, of which our lists have no measured sample, 0.2 eV per Mo below a mixture of Mo and MoO₂, with the metal at its fitted energy. VASP, whose U acts on other orbitals, puts it 0.1 eV above. So the energy of a reaction in which trivalent Mo changes its valence is unsure by a few tenths of an eV per Mo, which can bear on the energy above the hull.", "The gap in r²SCAN+U may be too narrow, but a U on Mo or W can also open a gap in a crystal that is really a metal.", "r²SCAN+U can choose the wrong magnetic order, or give one to a crystal that really has none.", "With a U, an order of the d orbitals can distort a crystal far more than it really does."], "caution": "Some of these results are doubtful; see the notes after them.", "structure": {"cell": {"a": 9.68, "b": 7.077, "c": 5.962, "beta": 118.56}, "sites": [["Li", "4i", 0.3845, 0, 0.608], ["Pa", "4e", 0.25, 0.25, 0], ["Mo", "2a", 0, 0, 0], ["Mo", "2c", 0, 0, 0.5], ["O", "4i", 0.2488, 0, 0.7625], ["O", "4i", 0.2653, 0, 0.2391], ["O", "8j", 0.0036, 0.2259, 0.2574]], "relaxed_in": "r²SCAN+U (U = 2.7 eV on Mo)", "starting_structure": "a calculated one from the Alexandria database"}, "values": {"band_gap_eV": 1.54, "gap_type": "indirect", "least_direct_gap_eV": 1.81, "band_gap_with_spin_orbit_eV": null, "sizes_of_the_largest_moments_within_atomic_spheres_μB": {"Mo": 1.56}}, "ground_state": {"method": "r²SCAN+U", "program": "our DFT code", "energy_above_hull_meV_per_atom": 236, "band_gap_eV": 1.25, "band_gap_with_spin_orbit_eV": 1.16, "magnetic_order": "antiferromagnetic", "kind_of_order_is_decided_in_this_method": false}, "notes_on_the_results": {"notes": ["HSE06 can hold up moments and open a false gap in a compound of a 4d or 5d metal that is really a metal, as many ruthenates and molybdates are.", "HSE06 with spin–orbit coupling isn't set up here for magnets. The change that the coupling makes in r²SCAN+U would leave a gap of 1.45 eV, but what it does to this partly filled shell there needn't hold in HSE06.", "The remaining notes are on the crystal's structure and ground state.", "The crystal's relaxation began in space group Imma with 14 atoms in the primitive cell, and didn't keep that symmetry.", "The lowest calculated mixture of competing phases rests on the fitted energy of Mo, with which that metal's compounds are usually off by 0.1 eV for each of its atoms, and seldom by over 0.3. Alloys and other metal-rich compounds of Mo are left out in r²SCAN+U, and one of them might lower the mixture.", "The magnetic order is undecided, since the lowest states are too close to rank with confidence.", "A U works against bonds between atoms of Mo or W, and favours moments in their place. In this crystal, atoms of Mo or W have moments, and their polyhedra share edges or faces. Not all such neighbours really bond. But if these do, their moments, their couplings and the gap may be false, and a form with shorter bonds may be more stable. An oxide may also seem much more stable than it is: of 36 with such moments, the U lowered the energy above the hull in 28, and by over 100 meV per atom in 11."]}, "run_times": {"this_property": ["Our DFT code, HSE06 single point with band energies, 2 runs (28 atoms, 24 k-points, bands at 4 k-points, spin-polarised): 16 to 21 min each on 16 vCPUs (Intel Xeon).", "Our DFT code, PBEsol+U single point, 2 runs (28 atoms, 8 k-points, spin-polarised): 41 to 65 s each on 4 vCPUs (Intel Xeon).", "Our DFT code, PBEsol+U search for the lowest filling of the orbitals (28 atoms, 8 k-points, spin-polarised, light settings): 53 s on 4 vCPUs (Intel Xeon).", "Together these used 9.9 vCPU-hours."]}}